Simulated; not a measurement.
{"material": "amorphous Ge₂₁Te₅₂Se₂₇", "family": "selector and phase-change alloys", "design": {"base": "Te", "second": "Se", "second_percent": 27, "third": "Ge", "third_percent": 21, "fourth": null, "fourth_percent": 0}, "nominal_atomic_percent": {"Ge": 21.0, "Se": 27.0, "Te": 52.0}, "method": "One cell of this glass, which learned potentials quenched from the melt and DFT then relaxed. One cell's values scatter about the glass's. The melts were cooled under a load, which was chosen to bring six trial glasses near their measured densities. So fast a quench leaves more disorder than a real glass has, and the composition may really crystallise or unmix. VASP then calculated the cells in r²SCAN+rVV10 at one k-point, without spin. A cell counts as relaxed if no force is over 0.15 eV/Å. A learned potential proposes how the ions follow a strain or a field, and directions in which it slides are pinned. That can leave one cell's modulus a fifth too high. The moduli are Voigt's averages, an upper bound. Neighbours are counted within 0.4 Å of the sum of their covalent radii but not across four-membered rings, and their means are over the atoms. The mean bond length averages each kind of bond's median. The formation energy is from the elements' crystals and molecules, whose runs had their own cutoff and k-meshes, with no correction. The electrons' responses are plain r²SCAN's. The spectrum is of independent electrons on a finer mesh, with the empty bands raised by HSE06's shift. Tauc's line is fitted where α is 100,000 to 400,000 per cm. The index is at 1550 nm, from that spectrum alone. The index leaves out the defects' absorption, below the Tauc gap or under 0.25 eV in r²SCAN. A nearly gapless cell's index can be a fifth from the others'.", "check_against_measurements": {"summary": "Against measurements on chalcogenide films and glasses, this method's mean error, and its root-mean-square error in a change, were: density 3% low and 4% (32 cases, and 1 with no value); Young's modulus 14% low and 20% (32 cases); index 7% high and 11% (18 cases); dielectric constant κ 4% high and 24% (8 cases, and 2 with no value); Tauc gap 22% low and 29% (27 cases). Over amorphous materials of all sorts, they were 1% high and 2% for 50 bond lengths, and 1% high and 13% for 53 coordination numbers. Between like materials the Tauc gap did no better than predicting no change. There were too few cases to judge dielectric constant κ. No formation energy or thermal conductivity was compared.", "properties": {"density": {"bar": "met", "least_change_taken_as_resolved": "10%"}, "Young's modulus": {"bar": "missed, with an error in a change of 20%, against a bar of 13% and 44% for predicting no change", "least_change_taken_as_resolved": "22%"}, "refractive index": {"bar": "missed, with an error in a change of 11%, against a bar of 3.5% and 22% for predicting no change", "least_change_taken_as_resolved": "13%"}, "mean bond length": {"bar": "missed, with an error in a change of 2.7% among films, against a bar of 2% and 22% for predicting no change", "least_change_taken_as_resolved": "4%"}, "mean coordination number": {"bar": "missed, with an error in a change of 13% (15% among films), against a bar of 10% and 69% for predicting no change", "least_change_taken_as_resolved": "17%"}}, "failed": {"Tauc gap, between like materials": "an error in a change of 29%, against a bar of 9% and 24% for predicting no change"}}, "doubts": ["Its gap in r²SCAN is under 0.25 eV on the spectrum's finer mesh, and defect levels often inflate such a cell's ε∞, which here is 12.8."], "atoms_in_the_cell": {"Ge": 21, "Se": 27, "Te": 52}, "density_g_per_cm3": 4.995, "youngs_modulus_gpa": 17.002, "mean_coordination": 2.44, "mean_bond_length_angstrom": 2.571, "formation_energy_ev_per_atom": -0.03, "static_dielectric_constant": 19.334, "refractive_index": 3.767, "tauc_gap_ev": 0.8, "bulk_modulus_gpa": 12.07, "shear_modulus_gpa": 6.719, "electronic_dielectric_constant": 12.774, "hse06_gap_between_levels_at_gamma_ev": 0.533, "failures": [], "structure_from_the_learned_potential": {"cubic_cell_side_angstrom": 14.877, "positions_angstrom": {"Ge": [[0.917, 11.083, 14.71], [8.884, 9.723, 14.34], [9.686, 0.421, 13.19], [1.681, 4.2, 13.941], [14.24, 4.334, 2.145], [6.162, 13.907, 1.92], [9.759, 10.615, 6.655], [0.855, 12.648, 5.579], [6.736, 12.486, 8.034], [14.134, 12.726, 2.56], [10.29, 12.4, 11.997], [8.463, 13.748, 5.081], [6.289, 10.505, 1.689], [11.218, 6.397, 1.287], [6.038, 7.19, 0.834], [13.063, 7.016, 9.512], [1.501, 14.486, 0.584], [11.541, 2.754, 0.468], [2.878, 9.011, 1.906], [12.054, 13.082, 5.458], [3.477, 12.736, 7.245]], "Se": [[6.784, 14.454, 6.642], [11.275, 9.547, 14.451], [0.567, 9.033, 0.908], [0.349, 11.066, 3.885], [1.384, 11.686, 7.688], [14.034, 14.3, 5.912], [12.077, 11.121, 6.777], [1.234, 10.925, 12.363], [2.669, 12.42, 0.608], [0.488, 14.77, 2.739], [8.242, 14.69, 2.896], [8.581, 11.037, 1.393], [8.603, 11.407, 4.757], [2.911, 13.768, 5.19], [8.061, 7.443, 14.436], [13.511, 3.922, 14.814], [5.326, 12.065, 3.165], [10.418, 14.681, 6.08], [8.838, 11.598, 8.637], [10.502, 13.317, 14.207], [9.957, 4.357, 1.227], [13.713, 12.218, 0.249], [6.056, 8.46, 2.858], [5.129, 11.024, 7.083], [11.831, 12.57, 3.155], [5.862, 12.94, 10.198], [11.535, 1.905, 13.097]], "Te": [[8.587, 4.217, 7.084], [2.8, 8.396, 5.945], [11.267, 7.321, 4.932], [14.475, 5.304, 11.073], [6.52, 4.947, 4.05], [12.546, 11.832, 10.743], [6.105, 7.477, 8.111], [8.414, 10.568, 11.918], [13.476, 6.756, 2.598], [13.901, 9.691, 12.058], [0.532, 6.666, 13.3], [4.093, 14.479, 9.136], [13.18, 2.787, 3.945], [3.843, 7.8, 14.454], [9.144, 6.28, 10.166], [0.311, 4.499, 5.675], [2.931, 2.133, 7.491], [10.445, 4.1, 11.318], [5.33, 7.503, 10.748], [4.692, 1.147, 2.377], [0.98, 1.913, 12.196], [11.709, 0.933, 2.198], [8.018, 4.003, 13.137], [3.372, 1.28, 14.853], [14.532, 14.789, 13.678], [9.635, 7.804, 2.725], [5.837, 4.634, 1.41], [4.15, 4.806, 13.103], [12.49, 5.543, 7.47], [5.949, 3.239, 7.475], [2.681, 8.103, 10.088], [1.962, 4.413, 1.776], [5.314, 10.683, 14.163], [4.34, 5.678, 7.058], [11.422, 7.14, 13.663], [14.577, 9.01, 8.812], [2.437, 2.841, 4.848], [12.057, 2.86, 8.808], [12.43, 0.204, 10.046], [0.101, 2.612, 8.118], [0.071, 8.136, 6.18], [2.46, 6.856, 3.513], [4.446, 2.521, 11.403], [9.245, 14.508, 10.767], [6.293, 13.382, 14.218], [9.262, 8.085, 6.672], [8.906, 3.579, 4.448], [7.755, 1.585, 14.498], [10.993, 8.344, 10.422], [1.933, 5.61, 9.261], [6.926, 3.318, 10.504], [0.337, 0.255, 9.809]]}}, "structure_relaxed_by_dft": {"cubic_cell_side_angstrom": 15.069, "positions_angstrom": {"Ge": [[0.903, 11.369, 14.92], [8.988, 9.704, 14.523], [9.838, 0.275, 13.395], [1.813, 4.289, 14.125], [14.343, 4.505, 2.044], [6.295, 14.026, 2.041], [9.835, 10.668, 6.707], [0.815, 12.806, 5.675], [6.795, 12.667, 7.99], [14.324, 12.902, 2.647], [10.352, 12.39, 12.176], [8.62, 13.821, 5.087], [6.37, 10.597, 1.699], [11.289, 6.423, 1.243], [6.058, 7.27, 0.851], [13.305, 7.019, 9.546], [1.568, 14.774, 0.739], [11.663, 2.743, 0.404], [2.848, 9.263, 1.924], [12.176, 13.139, 5.518], [3.481, 12.977, 7.274]], "Se": [[6.907, 14.612, 6.558], [11.391, 9.575, 14.625], [0.568, 9.288, 0.87], [0.387, 11.222, 3.943], [1.422, 11.842, 7.765], [14.125, 14.388, 6.023], [12.167, 11.166, 6.842], [1.153, 11.273, 12.548], [2.706, 12.681, 0.605], [0.481, 14.966, 2.875], [8.479, 14.704, 2.876], [8.662, 11.077, 1.34], [8.755, 11.476, 4.78], [2.797, 14.028, 5.251], [8.061, 7.479, 14.579], [13.571, 4.026, 14.918], [5.499, 12.15, 3.254], [10.547, 14.737, 6.145], [8.828, 11.653, 8.656], [10.597, 13.312, 14.371], [10.083, 4.335, 1.213], [13.928, 12.534, 0.306], [6.088, 8.548, 2.867], [5.121, 11.256, 7.046], [12.017, 12.666, 3.193], [5.9, 13.158, 10.129], [11.708, 1.731, 13.278]], "Te": [[8.555, 4.394, 7.085], [2.659, 8.681, 5.86], [11.319, 7.391, 4.901], [14.823, 5.279, 11.078], [6.442, 5.023, 4.051], [12.563, 11.879, 10.803], [6.336, 7.75, 8.585], [8.512, 10.526, 12.098], [13.535, 6.92, 2.531], [14.067, 9.963, 12.114], [0.535, 6.562, 13.405], [4.247, 14.8, 9.023], [13.146, 3.034, 3.874], [3.886, 7.992, 14.703], [9.443, 6.184, 10.246], [0.38, 4.703, 5.698], [2.844, 2.329, 7.589], [10.776, 4.019, 11.279], [5.336, 7.855, 11.178], [4.857, 1.052, 2.702], [1.232, 2.129, 12.542], [12.045, 1.043, 2.271], [8.3, 3.897, 13.451], [3.548, 1.343, 0.335], [14.873, 0.192, 13.969], [9.581, 7.67, 2.699], [5.784, 4.732, 1.415], [4.233, 4.91, 13.245], [12.648, 5.756, 7.393], [6.012, 3.447, 7.733], [2.753, 8.29, 10.281], [1.882, 4.52, 1.766], [5.28, 10.877, 14.427], [4.687, 5.954, 7.347], [11.582, 7.179, 13.833], [14.847, 9.007, 8.832], [2.514, 3.105, 4.91], [12.057, 2.709, 8.912], [12.613, 0.26, 10.122], [0.052, 2.771, 8.226], [0.036, 7.818, 6.287], [2.436, 7.075, 3.534], [4.674, 2.498, 11.806], [9.351, 14.522, 10.978], [6.335, 13.576, 14.529], [9.284, 8.142, 6.665], [8.797, 3.594, 4.484], [7.995, 1.481, 14.785], [11.268, 8.339, 10.503], [2.198, 5.741, 9.414], [7.204, 3.228, 10.963], [0.346, 0.437, 9.813]]}}, "run_times": ["melt and quench on a learned NEP in LAMMPS, and an anneal on PET-MAD-S 1.6, 6 runs (100 atoms): 1,577 to 1,668 s each on 4 vCPUs (AMD EPYC).", "r²SCAN+rVV10 relaxation in VASP, 6 runs (100 atoms): 737 to 2,432 s each on 16 vCPUs (AMD EPYC, Intel Xeon).", "r²SCAN response to a field in VASP, 3 runs (100 atoms): 1,748 to 6,443 s each on 16 vCPUs (AMD EPYC, Intel Xeon).", "r²SCAN+rVV10 force constants in VASP, 3 runs (100 atoms): 665 to 1,038 s each on 16 vCPUs (AMD EPYC).", "r²SCAN+rVV10 elastic constants in VASP, 6 runs (100 atoms): 879 to 2,430 s each on 16 vCPUs (AMD EPYC, Intel Xeon).", "HSE06 levels in VASP, 4 runs (100 atoms): 257 to 323 s each on 16 vCPUs (AMD EPYC).", "r²SCAN optical spectrum in VASP, 4 runs (100 atoms): 539 to 3,117 s each on 16 vCPUs (AMD EPYC, Intel Xeon).", "r²SCAN response to a field in VASP, with no result: 185 s on 16 vCPUs (AMD EPYC)."]}